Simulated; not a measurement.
{"formula": "FeNiRh4Ga2", "space_group": "P4/mmm", "property": "magnetic ground state among collinear orders", "method": {"name": "r²SCAN", "program": "dft", "known_error": "On metals of V to Ni other than oxides and halides in our tests, it told rightly whether a magnet has a net moment or is an antiferromagnet in 82 of 96, made strong magnets' net moments 14% too large on average, and gave moments to 13 of 22 that have no magnetic order. Its competing phases and elements may have used one too. Put on one zero, their energies agreed within 0.13 meV per atom in nine of ten, but about one magnetic run in fifty ended in another state."}, "notes": ["The moments are spins alone, and a site's is that within a sphere whose radius is about 0.4 of its atom's shortest bond.", "Moments that are too large can reverse the polarisation's sign, as they do in iron.", "In our tests r²SCAN made most magnetic metals' net moments too large, a few by over half. A weak moment can be several times too large, and even a large one may not be real."], "caution": "Some of these results are doubtful; see the notes after them.", "structure": {"cell": {"a": 4.205, "c": 5.963}, "sites": [["Fe", "1a", 0, 0, 0], ["Ni", "1d", 0.5, 0.5, 0.5], ["Rh", "4i", 0, 0.5, 0.2492], ["Ga", "1b", 0, 0, 0.5], ["Ga", "1c", 0.5, 0.5, 0]], "relaxed_in": "r²SCAN", "starting_structure": "a calculated one from the Open Quantum Materials Database"}, "values": {"magnetic_order": "ferromagnetic", "kind_of_order_is_decided_in_this_method": true, "net_moment_μB_per_formula_unit": 6.3, "magnetisation_T": 0.7, "site_moments_μB": {"Fe": 3.41, "Ni": 1.0, "Rh": 0.54}, "spin_polarisation_at_fermi_level_percent": -77, "list_of_orders": [{"order": "parallel spins", "energy_meV_per_magnetic_atom": 0}, {"order": "spins opposed in none of the Fe–Fe pairs at 4.20 Å and half at 5.97 Å", "energy_meV_per_magnetic_atom": 78}, {"order": "spins opposed in none of the Fe–Fe pairs at 4.20 Å and all at 5.97 Å", "energy_meV_per_magnetic_atom": 83}, {"order": "spins opposed in half of the Fe–Fe pairs at 4.20 Å and all at 5.97 Å", "energy_meV_per_magnetic_atom": 108}, {"order": "spins opposed in all of the Fe–Fe pairs at 4.20 Å and all at 5.97 Å", "energy_meV_per_magnetic_atom": 114}]}, "ground_state": {"method": "r²SCAN", "program": "dft", "energy_above_hull_meV_per_atom": 0}, "notes_on_the_results": {"notes": ["By their coarse meshes of k-points, the list's energies can be several meV off.", "The polarisation is averaged over about 0.1 eV, and is negative since it favours the minority spin.", "This is the lowest state found from nine collinear starts. The list's distances and energies, per Fe or Ni atom, are from rougher runs with fewer k-points, on the structure relaxed from parallel spins. With the two compared states relaxed and with the full k-points, the best other state lies 78 meV per Fe or Ni atom higher. The list leaves out further states, from +113 up."]}}